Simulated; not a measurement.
{"formula": "Ta3Mn8In", "space_group": "P3m1", "property": "magnetic moments under pressure", "method": {"name": "r²SCAN, from cells of slightly less and more volume with the shape and atoms relaxed, at 0 K", "program": "dft", "known_error": "In our tests of r²SCAN on three strongly magnetic metals, the net moment's fall with pressure was within 12% of the measured one in two of them, but three times too small in YFe₂, and in 29 crystals whose d ln m/d ln V was 1 or more, another meta-GGA found no magnetic order in half, and typically differed by a factor of two in the rest."}, "notes": ["r²SCAN can give V, Cr or Mn moments that are too large, or that the real metal lacks, and may then make it far too soft. In one test, on ten metals in which a third or more of the atoms were of those elements and had at least 1 μB, three bulk moduli were 24 to 43% below the measured ones, and the rest within 18%.", "The values leave out spin–orbit coupling.", "The remaining notes are on the crystal's structure and ground state.", "r²SCAN can give a metal moments that are too large, or that the real one lacks, and can choose the wrong order.", "r²SCAN's large moments on Mn made several metals' volumes over 5% too large in our tests."], "caution": "The crystal's structure or ground state is in some doubt; see the notes after the results.", "values": {"log_moment_slope_with_log_volume": 2.22, "hydrostatic_bulk_modulus_GPa": 103}, "structure": {"cell": {"a": 4.964, "c": 8.062}, "sites": [["Ta", "1a", 0, 0, 0], ["Ta", "1a", 0, 0, 0.358], ["Ta", "1b", "1/3", "2/3", 0.4925], ["Mn", "1c", "2/3", "1/3", 0.4165], ["Mn", "1c", "2/3", "1/3", 0.9221], ["Mn", "3d", 0.4954, 0.5046, 0.1754], ["Mn", "3d", 0.8378, 0.1622, 0.6667], ["In", "1b", "1/3", "2/3", 0.8607]], "relaxed_in": "r²SCAN", "starting_structure": "a guess, made by putting other elements into another crystal's structure, and relaxing or resizing it with learned potentials"}, "ground_state": {"method": "r²SCAN", "program": "dft", "energy_above_hull_meV_per_atom": 37, "magnetic_order": "antiferromagnetic"}, "notes_on_the_results": {"notes": ["With 2% less and more volume (steps of 0.02 in ln V), and the shape and atoms relaxed, in the same magnetic order, the pressure changes by +2.22 and −1.92 GPa, which is a bulk modulus of 103 GPa. Each 1% of volume changes a by 0.35% and c by 0.30%.", "The integral of the spin density's size, which is 2.00 μB per atom, changes by −4.46% when squeezed and by +4.41% when stretched, so d ln m/d ln V is 2.22.", "The remaining notes are on the crystal's structure and ground state.", "A non-collinear magnetic order, of which none was calculated, is likely to be lower.", "In its magnetic order, a distortion strains the crystal by up to 1.0% and shifts atoms by up to 0.06 Å, which is averaged out in the structure that is given."]}, "run_times": {"this_property": ["r²SCAN relaxation in a fixed cell, 7 runs (24 atoms, 240 k-points, spin-polarised): from 68 s (3 steps) to 8.0 min (7 steps) on 16 vCPUs, summing to 25 min."]}}